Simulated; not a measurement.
{"title": "HCl breaking the Si–Si dimer bond of (*Si)₂(*SiCl)SiCl, on Si(100)-(2×1), with one Cl on each dimer atom (strained by -2%)", "sort": "cleavage of a dimer bond", "process": "chemical etching, by neutral molecules or atoms in a vacuum, with no ions, light or solvent", "equation": "(*Si)₂(*SiCl)SiCl + HCl(g) → (*Si)₂SiCl₂ + *SiHCl", "notation": "A star marks an atom that is bound to the rest of the solid, a dot a dangling bond, and (g) one molecule or atom in the gas.", "surface": "Si(100)-(2×1), with one Cl on each dimer atom. The slab was compressed by 2% along both directions of its plane, and its held atoms kept their heights.", "molecules": ["HCl, hydrogen chloride"], "series": [{"series": "A molecule breaks one of a surface atom's bonds (the proton's relay: none; the surface: Si(100)-(2×1), with one Cl on each dimer atom; the site: 1; the bond: to *SiCl (a dimer bond); the atom's end groups: Cl; the atom's bonds to the solid: 3; the strain, in %: -2)", "what_changes": "the etchant", "here": "HCl"}, {"series": "A molecule breaks one of a surface atom's bonds (the etchant: HCl; the proton's relay: none; the surface: Si(100)-(2×1), with one Cl on each dimer atom; the site: 1; the atom's end groups: Cl; the atom's bonds to the solid: 3; the strain, in %: -2; the kind of bond: one to the solid)", "what_changes": "the bond", "here": "to *SiCl (a dimer bond)"}, {"series": "A molecule breaks one of a surface atom's bonds (the etchant: HCl; the proton's relay: none; the surface: Si(100)-(2×1), with one Cl on each dimer atom; the site: 1; the bond: to *SiCl (a dimer bond); the atom's end groups: Cl; the atom's bonds to the solid: 3)", "what_changes": "the strain, in %", "here": "-2"}, {"series": "A molecule breaks one of a surface atom's bonds (the etchant: HX; the proton's relay: none; the surface: Si(100)-(2×1), with one X on each dimer atom; the site: 1; the bond: to *SiX (a dimer bond); the atom's end groups: X; the atom's bonds to the solid: 3; the strain, in %: -2)", "what_changes": "the halogen X", "here": "Cl"}], "method": {"slab": "The slab was cut from the bulk crystal, with 7 atomic layers and an H-capped back. The lowest 2 layers and their H are held. For this record DFT relaxed all but the 32 held atoms of the slab's 80 (Si₅₆H₁₆Cl₈), in a periodic cell of 10.65 by 10.65 Å at 90° (1.14 nm²) that is 27.5 Å high. The cell's sides and the held atoms' places were set beforehand, with our DFT code, another plane-wave PAW code.", "dft": "Plane-wave PAW DFT in VASP 6.6.1, with a cutoff of 500 eV, a 2×2 mesh of k-points shifted from Γ by 0.5 and 0.5 of a step, Gaussian smearing of 0.01 eV and a dipole correction. Each gas is one molecule in a box, at the same cutoff. The PAW datasets are VASP's Cl_h, H_GW and Si, whose projectors are applied in real space on slabs. Structures were converged on r²SCAN+rVV10's own forces, to 0.03 eV/Å unless a doubt says otherwise, by our optimiser, in which a learned potential only chooses the next point. A few later relaxations took BFGS steps instead. Each energy is then a single point from a fresh start, with its total moment held at a whole number. Where a closed shell on a slab had orbitals that polarise easily, or a narrow gap, a start with opposed moments was tried too, and a triplet if that won, if the gap was narrow or, in r²SCAN+rVV10, if one atom had filled and empty levels close together. A molecule with a small gap was tried at other total moments. Other methods began from r²SCAN+rVV10's moments, and on a slab kept an open shell's total. The lowest state is given, and that search can miss a lower one. The values in HSE06-D3(BJ), rev-vdW-DF2 and RPBE are such single points on r²SCAN+rVV10's structures, and not those methods' own minima or saddles. RPBE has no dispersion term, so can put a state that dispersion binds, as it does a large adsorbed molecule, far too high. Short launches in RPBE start each run, seed its spins, and print the charges of r²SCAN+rVV10's orbitals, which they then hold still. Their energies and forces, of which VASP can warn, aren't used. HSE06's exact exchange is on VASP's coarser grid (PRECFOCK = Fast), which by an estimate puts about 1% of such cases off by 0.02 to 0.05 eV, or over 10% of a small value.", "search": "Paths were searched with the potential PET-MAD (PET-MAD-S 1.6, learned from r²SCAN without spin), with D3(BJ) added. From 1 choice of reacting atoms it relaxed 95 poses with the bonds half made, tried to climb from 2 of them to saddles, and drove the bonds from 10 other starts, and found 3 paths, repeats included. 4 of the lowest paths were then tried in DFT. The record gives one that runs downhill from the gas if there is one, and otherwise the lowest, preferring those without side reactions. Each saddle has a negative curvature in DFT, and was followed down on both sides. A lower path, or another reaction altogether, may exist. Any barrier between the gas and the path's start wasn't searched for in DFT. Beside those counts, a second search from 21 new starts, with another learned potential, offered DFT two further paths. The lowest product was also sought by a second search, from new starts.", "clusters": "A value “on a cluster” is the slab's in HSE06-D3(BJ), plus the named method's less HSE06-D3(BJ)'s on H13Cl3Si9, which is cut from each structure around the reacting atoms, with H on its 12 cut bonds. A gas is its own cluster. Those runs are PySCF's, all-electron and scalar-relativistic (X2C), with density fitting and no counterpoise correction. The functionals are in x2c-TZVPPall with added diffuse functions, and the VV10 and rVV10 terms are evaluated on densities that were converged without them. Whatever the cluster leaves out, such as most of a molecule's binding by dispersion, stays the hybrid's. As a test of the cut, the change from r²SCAN+rVV10 to HSE06-D3(BJ) in the barrier differs by 0.00 eV between cluster and slab, or 0% of that value. In six steps of deposition, ωB97M-V's values on a cluster lay a mean 0.07 eV (6%) from its values on the whole slab in our DFT code, mostly binding more, and 0.19 eV (25%) for one adsorption.", "zero_point_terms": "They are harmonic, from the vibrations of 10 atoms at and around the reacting bonds, with all the others held. DFT's are from central differences of 0.03 Å, which soften the turning of an X–H, so that a free H₂'s or HF's reads up to about 200i cm⁻¹. "}, "known_errors": ["Where 17 saddles from the same search were set against experiments, mostly for small molecules on silicon and metals, r²SCAN+rVV10's energy from the gas was off by 0.38 eV on average (70% of their mean size), and too low in 16. Against seven measured activation energies of eliminations from silanes, halodisilanes and germanes in the gas, r²SCAN+rVV10 with zero-point terms was off by 0.18 eV on average (8%), and missed our mark on the changes between like reactions (0.28 eV off, or about 100% of their mean size). On those molecules ωB97M-V (7%) and CCSD(T) (5%) met our marks. The highest step of one atom's removal didn't predict the measured activation energies of eight whole etches of Si and SiO₂, and missed our mark. Three of those, all by halogens or their atoms, had a stage for which no path to a stable product was found, and the other five were off by 0.8 eV on average (about 80%). These checks, and any counts of repeated searches, are from calculations in our DFT code, another code. The quickest 26 of 28 steps that were searched afresh in both codes had the same sort of outcome, though in one a search found only a part of the path. Their r²SCAN+rVV10 barriers and other energies differed by a mean 0.018 eV (under 2%), and by at most 0.05 eV but for two reaction energies (0.13 and 0.28 eV), whose searches probably found different products. The other 2 weren't compared.", "In a random 44 steps with a whole barrier, a harder search from another seed moved that by a mean 0.04 eV (3%), and lowered no highest saddle by over 0.05 eV, but in two it found only a barrier 0.3 or 0.5 eV (5 or 48%) higher. Of eight with a partial or stray path, it lowered one by 1.05 eV (75% of those barriers' mean). Of 11 with no barrier, it gave a saddle in one. ", "Energies are electronic ones, extrapolated to no smearing, with no zero-point, thermal or entropy terms and no spin–orbit coupling. They hold for this slab and coverage, and the slab's size wasn't varied for this case."], "reacting_bonds": {"mechanism_searched": "The reacting Si atom gains Cl, and the Si atom from which it parts gains H.", "site_and_mechanism": "directly", "bonds_to_form": ["Si49–Cl81", "Si52–H82"], "bonds_to_break": ["Cl81–H82", "Si49–Si52"]}, "outcome": "One saddle was found on the path.", "values": [{"quantity": "barrier", "definition": "The energy of the saddle less that of the path's start.", "eV": {"r²SCAN+rVV10": 1.8, "HSE06-D3(BJ)": 1.96, "rev-vdW-DF2": 1.67, "RPBE": 2.43, "ωB97M-V on a cluster": 2.06}, "agreement": "The slab's 3 methods with dispersion span 0.29 eV, or 16% of r²SCAN+rVV10's value.", "zero_point_term_to_add_eV": {"r²SCAN+rVV10": -0.03}}, {"quantity": "saddle's energy from the gas", "definition": "The energy of the saddle less that of the reactants apart. It's negative where the saddle lies below the gas's level.", "eV": {"r²SCAN+rVV10": 1.63, "HSE06-D3(BJ)": 1.78, "rev-vdW-DF2": 1.51, "RPBE": 2.47, "ωB97M-V on a cluster": 1.91}, "agreement": "The slab's 3 methods with dispersion agree on the sign, and span 0.27 eV, or 17% of r²SCAN+rVV10's value. RPBE, without dispersion, has the same sign as r²SCAN+rVV10.", "zero_point_term_to_add_eV": {"r²SCAN+rVV10": -0.02}}, {"quantity": "reverse barrier", "definition": "The energy of the saddle less that of the path's end.", "eV": {"r²SCAN+rVV10": 1.47, "HSE06-D3(BJ)": 1.62, "rev-vdW-DF2": 1.34, "RPBE": 1.36, "ωB97M-V on a cluster": 1.82}, "agreement": "The slab's 3 methods with dispersion span 0.28 eV, or 19% of r²SCAN+rVV10's value.", "zero_point_term_to_add_eV": {"r²SCAN+rVV10": -0.08}}, {"quantity": "largest rise", "definition": "Each method's own largest rise from one state to a later one, between the reactants and the products, among the states that it calculated. In r²SCAN+rVV10 it's from the path's start to the saddle.", "eV": {"r²SCAN+rVV10": 1.8, "HSE06-D3(BJ)": 1.96, "rev-vdW-DF2": 1.67, "RPBE": 2.47, "ωB97M-V on a cluster": 2.06}, "agreement": "The slab's 3 methods with dispersion span 0.29 eV, or 16% of r²SCAN+rVV10's value.", "zero_point_term_to_add_eV": {"r²SCAN+rVV10": -0.03}}, {"quantity": "adsorption energy", "definition": "The energy of the path's start less that of the reactants apart. It's negative where the gas binds, before it reacts. Only places near the reacting sites were searched.", "eV": {"r²SCAN+rVV10": -0.16, "HSE06-D3(BJ)": -0.17, "rev-vdW-DF2": -0.15, "RPBE": 0.04, "ωB97M-V on a cluster": -0.16}, "agreement": "The slab's 3 methods with dispersion agree on the sign, and span 0.02 eV, or 13% of r²SCAN+rVV10's value. RPBE, without dispersion, has the opposite sign to r²SCAN+rVV10.", "zero_point_term_to_add_eV": {"r²SCAN+rVV10": 0.01}}, {"quantity": "reaction energy", "definition": "The energy of the path's end less that of the reactants apart. It's negative where the step releases energy. The product is the minimum in which this path ends, and may not be the lowest.", "eV": {"r²SCAN+rVV10": 0.16, "HSE06-D3(BJ)": 0.16, "rev-vdW-DF2": 0.18, "RPBE": 1.11, "ωB97M-V on a cluster": 0.09}, "agreement": "The slab's 3 methods with dispersion agree on the sign, and span 0.02 eV, or 12% of r²SCAN+rVV10's value. RPBE, without dispersion, has the same sign as r²SCAN+rVV10.", "zero_point_term_to_add_eV": {"r²SCAN+rVV10": 0.07}}, {"quantity": "reaction energy to the lowest product found", "definition": "The same equation's energy, to the lowest product found, which was built from another form of it by exchanging the places of unlike groups on one or two atoms, and relaxed by DFT. No path to that product was calculated. This case's series take this value. Its route or site: directly. In it Si49 is bonded to Cl81, Cl73, Si41 and Si48; Si52 is bonded to H82, Cl76, Si43 and Si44; Cl81 is bonded to Si49; H82 is bonded to Si52.", "eV": {"r²SCAN+rVV10": -0.11, "HSE06-D3(BJ)": -0.1, "rev-vdW-DF2": -0.07, "RPBE": 0.94}, "agreement": "The slab's 3 methods with dispersion agree on the sign, and span 0.04 eV, or 36% of r²SCAN+rVV10's value. RPBE, without dispersion, has the opposite sign to r²SCAN+rVV10."}], "rate_constants": {"about": "log₁₀ of rates in s⁻¹ over one saddle at one site, by harmonic transition-state theory. Each takes its method's energies, and r²SCAN+rVV10's quantum vibrations of the atoms that the zero-point terms cover, with those under 50 cm⁻¹ raised to that. The spread is that of the methods with dispersion. It isn't the whole error, since tunnelling, other paths, anharmonic motion and the other atoms' entropy are left out. None is given where a barrier is too low for the theory, or from a molecule that the method binds by under 3kT. They haven't been checked against measurements, and aren't rates of growth or etching.", "tables": [{"of": "From the gas over the saddle. It's for a free site and an ideal gas at 1 Torr, and holds while adsorbed molecules mostly desorb again. None is given where they would mostly fill the site.", "rates": [{"celsius": 25, "log10_per_second": {"r²SCAN+rVV10": -24.9, "HSE06-D3(BJ)": -27.4, "rev-vdW-DF2": -22.9, "RPBE": -39.1, "ωB97M-V on a cluster": -29.6}, "spread_in_decades": 6.7}, {"celsius": 250, "log10_per_second": {"r²SCAN+rVV10": -13.2, "HSE06-D3(BJ)": -14.6, "rev-vdW-DF2": -12.0, "RPBE": -21.3, "ωB97M-V on a cluster": -15.8}, "spread_in_decades": 3.8}, {"celsius": 600, "log10_per_second": {"r²SCAN+rVV10": -6.8, "HSE06-D3(BJ)": -7.7, "rev-vdW-DF2": -6.1, "RPBE": -11.7, "ωB97M-V on a cluster": -8.4}, "spread_in_decades": 2.3}]}, {"of": "From the path's start over the saddle. The molecule can desorb instead, so this doesn't rank gases by how readily they react.", "rates": [{"celsius": 25, "log10_per_second": {"r²SCAN+rVV10": -19.0, "HSE06-D3(BJ)": -21.7, "rev-vdW-DF2": -16.7, "RPBE": null, "ωB97M-V on a cluster": -23.5}, "spread_in_decades": 6.8}, {"celsius": 250, "log10_per_second": {"r²SCAN+rVV10": -6.4, "HSE06-D3(BJ)": -7.9, "rev-vdW-DF2": -5.1, "RPBE": null, "ωB97M-V on a cluster": -9.0}, "spread_in_decades": 3.9}]}, {"of": "Backwards from the path's end over the saddle.", "rates": [{"celsius": 25, "log10_per_second": {"r²SCAN+rVV10": -10.9, "HSE06-D3(BJ)": -13.3, "rev-vdW-DF2": -8.6, "RPBE": -9.0, "ωB97M-V on a cluster": -16.8}, "spread_in_decades": 8.2}, {"celsius": 250, "log10_per_second": {"r²SCAN+rVV10": -0.6, "HSE06-D3(BJ)": -2.0, "rev-vdW-DF2": 0.8, "RPBE": 0.5, "ωB97M-V on a cluster": -3.9}, "spread_in_decades": 4.7}, {"celsius": 600, "log10_per_second": {"r²SCAN+rVV10": 5.0, "HSE06-D3(BJ)": 4.1, "rev-vdW-DF2": 5.8, "RPBE": 5.6, "ωB97M-V on a cluster": 3.0}, "spread_in_decades": 2.8}]}]}, "states": {"about": "All of these are r²SCAN+rVV10's, unless a key names another method. An atom's number is its place in the cell, and a bonded neighbour is any atom within about 1.3 times the sum of the covalent radii, which at a saddle can be a mere contact. Energies count from the surface before the step, with any arriving gas far away. An imaginary wavenumber is from DFT's curvature along a direction that the optimiser's model gave, so its size is roughly a lower limit. Stiff vibrations are the harmonic ones above 1300 cm⁻¹, of the atoms around the reacting bonds alone. A slab's gap and edges are those of the whole thin slab at its k-points, surface states and underside included, so they aren't the material's own. Those points omit Γ, so they can overstate even the slab's gap, and serve only to compare states. Where a molecule has no bound empty level, its LUMO is a state of its box. The dipole is the whole cell's, and is positive where its positive end is on top. Bader's charges are left out where their basins were doubtful, and on a slab with covalent bonds between like atoms, where their signs can mislead. Hirshfeld's are on another scale, and are usually several times smaller. ", "in_order": [{"state": "the surface before the step", "is": "a minimum", "lengths_Å": {"Si49–Si52": 2.4}, "bonded_neighbours_Å": {"Si49": "Cl73 2.05, Si48 2.33, Si41 2.33, Si52 2.40", "Si52": "Cl76 2.05, Si43 2.33, Si44 2.33, Si49 2.40"}, "hirshfeld_charges_e": {"Si49": 0.1, "Si52": 0.1}, "gap_eV": {"r²SCAN+rVV10": 1.44, "HSE06-D3(BJ)": 1.89}, "band_edges_from_the_vacuum_eV": {"r²SCAN+rVV10": {"highest_filled": -6.03, "lowest_empty": -4.59}, "HSE06-D3(BJ)": {"highest_filled": -6.31, "lowest_empty": -4.42}}, "dipole_e_Å": -0.63}, {"state": "the arriving gas", "is": "a molecule of HCl", "lengths_Å": {"Cl81–H82": 1.28}, "stiff_vibrations_per_cm": [2979], "bonded_neighbours_Å": {"Cl81": "H82 1.28", "H82": "Cl81 1.28"}, "hirshfeld_charges_e": {"Cl81": -0.11, "H82": 0.11}, "homo_lumo_gap_eV": {"r²SCAN+rVV10": 7.79, "HSE06-D3(BJ)": 8.3}}, {"state": "the path's start", "is": "a minimum", "energy_eV": -0.16, "lengths_Å": {"Si49–Cl81": 5.22, "Si52–H82": 4.01, "Cl81–H82": 1.28, "Si49–Si52": 2.4}, "stiff_vibrations_per_cm": [2912], "bonded_neighbours_Å": {"Si49": "Cl73 2.06, Si41 2.33, Si48 2.33, Si52 2.40", "Si52": "Cl76 2.06, Si44 2.33, Si43 2.33, Si49 2.40", "Cl81": "H82 1.28", "H82": "Cl81 1.28"}, "hirshfeld_charges_e": {"Si49": 0.1, "Si52": 0.1, "Cl81": -0.12, "H82": 0.07}, "gap_eV": {"r²SCAN+rVV10": 1.44, "HSE06-D3(BJ)": 1.9}, "dipole_e_Å": -0.83}, {"state": "the saddle", "is": "a saddle", "energy_eV": 1.63, "lengths_Å": {"Si49–Cl81": 3.12, "Si52–H82": 1.73, "Cl81–H82": 1.84, "Si49–Si52": 2.91}, "angles_deg": {"H82–Cl81–Si49": 28, "Si52–Si49–Cl81": 62, "Cl81–H82–Si52": 122, "Si49–Si52–H82": 33}, "imaginary_wavenumber_per_cm": 662, "stiff_vibrations_per_cm": [1420], "bonded_neighbours_Å": {"Si49": "H82 1.73, Cl73 2.03, Si41 2.32, Si48 2.33, Si52 2.91", "Si52": "H82 1.73, Cl76 2.03, Si44 2.32, Si43 2.33, Si49 2.91", "Cl81": "none", "H82": "Si49 1.73, Si52 1.73"}, "hirshfeld_charges_e": {"Si49": 0.17, "Si52": 0.17, "Cl81": -0.2, "H82": -0.04}, "gap_eV": {"r²SCAN+rVV10": 1.35, "HSE06-D3(BJ)": 1.81}, "dipole_e_Å": -0.77}, {"state": "the path's end", "is": "a minimum", "energy_eV": 0.16, "lengths_Å": {"Si49–Cl81": 2.07, "Si52–H82": 1.51, "Cl81–H82": 2.52, "Si49–Si52": 3.43}, "stiff_vibrations_per_cm": [2039], "bonded_neighbours_Å": {"Si49": "Cl81 2.07, Cl73 2.07, Si41 2.35, Si48 2.35", "Si52": "H82 1.51, Cl76 2.03, Si43 2.30, Si44 2.31", "Cl81": "Si49 2.07", "H82": "Si52 1.51"}, "hirshfeld_charges_e": {"Si49": 0.17, "Si52": 0.15, "Cl81": -0.08, "H82": -0.1}, "gap_eV": {"r²SCAN+rVV10": 1.42, "HSE06-D3(BJ)": 1.87}, "dipole_e_Å": -0.62}]}, "structures": {"about": "Positions in Å of the reacting groups and the atoms that hold them, with the vacuum along +z. The minima and saddles are r²SCAN+rVV10's. The slab is periodic in its plane, so two bonded atoms may be printed a cell apart.", "the path's start": "Si41 4.05 6.61 13.80; Si43 3.94 1.38 13.79; Si44 6.61 4.05 13.80; Si48 1.38 3.94 13.80; Si49 3.15 4.84 15.02; Si52 4.84 3.15 15.02; Cl73 2.66 5.33 16.96; Cl76 5.33 2.66 16.96; Cl81 2.69 2.73 19.78; H82 3.15 3.15 18.66", "the saddle": "Si41 4.11 6.64 13.74; Si43 3.90 1.35 13.86; Si44 6.64 4.11 13.74; Si48 1.35 3.90 13.86; Si49 3.00 5.06 15.03; Si52 5.06 3.00 15.03; Cl73 2.44 6.01 16.73; Cl76 6.01 2.45 16.74; Cl81 2.71 2.71 17.06; H82 3.66 3.67 15.82", "the path's end": "Si41 4.04 6.61 13.86; Si43 3.94 1.27 13.74; Si44 6.70 4.06 13.75; Si48 1.42 3.92 13.84; Si49 2.72 5.27 15.27; Si52 5.13 2.85 14.93; Cl73 1.17 6.46 15.95; Cl76 5.53 2.39 16.87; Cl81 3.43 4.84 17.16; H82 4.06 3.90 14.91"}, "run_times": ["search for the step's paths with the learned potential PET-MAD and D3(BJ) (82 atoms): 2,233 s on 16 vCPUs (AMD EPYC).", "starts for a second search with the learned potential PET-MAD and D3(BJ) (82 atoms): 283 s on 8 vCPUs (AMD EPYC).", "searches for saddles and their ends with a learned potential, and not DFT (82 atoms): 65 s on one shared H100.", "single points on a second search's paths with the learned potential PET-MAD and D3(BJ) (82 atoms): 49 s on 4 vCPUs (AMD EPYC).", "search for the lowest product with the learned potential PET-MAD and D3(BJ) (82 atoms): 179 s on 16 vCPUs (AMD EPYC).", "first guesses at the step's saddles with the learned potential PET-MAD and D3(BJ) (82 atoms): 367 s on 16 vCPUs (AMD EPYC).", "relaxations with a learned potential, and not DFT (82 atoms): 37 s on one shared H100.", "checks of the proposed structures with the learned potential PET-MAD and D3(BJ) (82 atoms): 25 s on 8 vCPUs (AMD EPYC).", "single points of a molecule or a capped cluster in HSE06-D3(BJ), ωB97M-V, r²SCAN+rVV10, in a triple-zeta basis, in PySCF, 4 runs (23 to 25 atoms): 247 to 423 s each on 16 vCPUs (AMD EPYC).", "single points of a molecule or a capped cluster in HSE06-D3(BJ), ωB97M-V, r²SCAN+rVV10, in a triple-zeta basis, in PySCF (2 atoms): 6 s on 8 vCPUs (AMD EPYC)."]}